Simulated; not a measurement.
{"formula": "MgMnF4", "space_group": "P2_1/c", "property": "orbital make-up of the electronic states", "method": {"name": "r²SCAN+U (U = 1.7 eV on Mn), with Löwdin's projections of the states", "program": "our DFT code", "known_error": "In our tests on eleven compounds of Cr to Ni, VASP's U, which acts on other orbitals than our DFT code's, gave the d states 1 to 9 points more of the valence edge, in one made the lowest empty state another band's, and moved the d states' centre up by up to 0.4 eV and the anion's p down by up to 0.6 in the five where those were compared, while another choice of orbitals often changes a share by 10 to 60% of itself."}, "notes": ["Our DFT code projects the states on free atoms' orbitals, made orthogonal by Löwdin's method, and our own script averages over energy, so counts and shares are approximate.", "A shell's centre is the mean energy of the middle 80% of its filled states, over all its element's atoms, and its marks are the means around their 10% and 90% points. Its count includes its share of the bonds, so a formally empty shell has one too.", "What a shell has below the lowest energy that is counted, as in the 2s bands of N, O and F, is left out, so its count can be short.", "Energies are from the valence-band top, and states are counted down to −12 eV. A shell may have gaps between its marks, so its centre is a mean and needn't be a level. Weight in a distant band can pull a mark far out, and the centre too.", "The U lowers the filled states of the shell that it acts on and raises the empty ones, so these figures depend on its size.", "The shares of the highest filled and the lowest empty state are means over any states that are degenerate with them. Those within 0.3 eV can differ, since a flatter band nearby can outweigh that state.", "The remaining notes are on the crystal's structure and ground state.", "In our tests on five chlorides and bromides, the gap in r²SCAN with a U was up to 1.5 eV too narrow. We have tested no fluoride, whose gap may be several eV too narrow.", "r²SCAN+U can choose the wrong magnetic order, or give one to a crystal that really has none."], "caution": "Some of these results are doubtful; see the notes after them.", "structure": {"cell": {"a": 5.688, "b": 4.787, "c": 5.672, "beta": 111.6}, "sites": [["Mg", "2a", 0, 0, 0], ["Mn", "2d", 0.5, 0, 0.5], ["F", "4e", 0.1367, 0.2054, 0.3331], ["F", "4e", 0.3374, 0.6767, 0.6328]], "relaxed_in": "r²SCAN+U (U = 1.7 eV on Mn)", "starting_structure": "a calculated one from the Alexandria database"}, "values": {"filled_shells": {"Mn 3d": {"electrons_per_atom": 5.1, "centre_eV": -1.62, "lower_mark_eV": -5.0, "upper_mark_eV": -0.1}, "F 2p": {"electrons_per_atom": 5.8, "centre_eV": -4.29, "lower_mark_eV": -5.7, "upper_mark_eV": -3.0}}, "shares_within_0.3_eV_of_the_valence_band_top_percent": {"Mn 3d": 72, "F 2p": 26, "the rest": 2}, "shares_within_0.3_eV_of_the_conduction_band_bottom_percent": {"Mn 3d": 3, "F 2p": 2, "the rest": 95}, "shares_of_the_highest_filled_state_percent": {"Mn 3d": 71, "F 2p": 27, "the rest": 2}, "shares_of_the_lowest_empty_state_percent": {"Mn 3d": 2, "F 2p": 1, "the rest": 97}}, "ground_state": {"method": "r²SCAN+U", "program": "our DFT code", "energy_above_hull_meV_per_atom": 7, "magnetic_order": "antiferromagnetic"}, "notes_on_the_results": {"notes": ["The rest of the states lies in shells that aren't named, such as most elements' outer s, or in no orbital, as between the atoms. At the conduction-band bottom it is so large that the named shells are a poor description. Most metals' empty p shells aren't projected on, so their neighbours' counts and shares take in part of that weight."]}, "run_times": {"this_property": ["Our DFT code, r²SCAN+U single point with density of states (24 atoms, 90 k-points, 720-point k-mesh for the density of states, spin-polarised): 91 s on 16 vCPUs (AMD EPYC)."]}}